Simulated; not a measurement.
{"material": "PdGe on diamond(111)", "family": "contacts to diamond", "design": {"semiconductor": "diamond", "face": "(111)", "contact": "PdGe", "termination": null}, "name": "PdGe on diamond(111)", "semiconductor": "diamond", "semiconductor_face": "(111)", "contact": "PdGe", "contact_structure": "MnP type", "contact_space_group": "Pnma", "spin": "none, so any magnetic order is left out", "terminating_element": null, "segregated_element": null, "method": "Periodic cells of alternating semiconductor and contact, each with two interfaces and its own orientation of the contact, which takes the strain. The learned potential PET-MAD chose each cell's endings and arrangement. Our DFT code then relaxed all but the semiconductor's middle in r²SCAN (PAW, 480 eV). A barrier joins r²SCAN's Fermi level to the bulk's HSE06 band edges through the electrostatic potential in that middle, with spin–orbit coupling in the valence edge. It and the interface energy are means of the cell's two interfaces. The interface energy is against the bulk semiconductor and the strained contact, whose strain energy is the learned potential's, at the chemical potentials given, which are in the middle of any range that is left free, and against the pure element for any added atoms. That with no reservoir has each cell at the potentials that favour it least, of those that the two crystals allow. A relaxation has settled once its forces are under 0.12 eV/Å and the next step promises under 0.03 eV, or once they are under 0.35 eV/Å and two steps have gained under 0.03 eV.", "check_against_measurements": {"summary": "This method failed its comparison with measurements on such contacts. Against published hole barriers of 38 contacts on bare or terminated diamond, it was 0.62 eV off (root mean square), and 0.31 eV too high on average. The difference between two contacts or terminations was 0.66 eV off, which ties with the 0.67 eV of predicting none. Compounds and interface energies are unchecked. That comparison came before terminated faces were made to keep their order, and a rerun of most of those cases was no better. The calculated gap is 5.30 eV, against a measured 5.47 (as quoted by Baumann and Nemanich, Journal of Applied Physics 83, 2072, 1998). So these values are this method's, and aren't known to be a real contact's.", "properties": {}}, "notes": ["every interface is clean and at 0 K; the search lets the outer 3 to 4 Å of each crystal mix, which for a reactive metal can take up most or all of the contact, as that may be only 11 Å thick", "the search is short and can miss the lowest arrangement, and the barriers have no image lowering or band bending", "the k-mesh is shifted to leave out the zone's centre, so states at a band's very edge aren't sampled; a negative barrier means that the Fermi level lies in the band, and its size is rough", "VASP supplied the band edges' small steps from the k-mesh to the true extrema, and the spin–orbit shift"], "electron_barrier_eV": 4.27, "hole_barrier_eV": 1.03, "hse06_band_gap_eV": 5.3, "interface_energy_J_per_m2": 3.81, "interface_energy_with_no_reservoir_J_per_m2": 3.89, "values_are": "means over the cells", "cells_without_a_result": 0, "barrier_standard_error_eV": 0.1, "barrier_standard_error_is": "from the 0.14 eV by which such a contact's cells usually scatter", "chemical_potentials_against_the_elements_eV": {"C": 0.0, "Pd": -0.42, "Ge": -0.42}, "cells": [{"contact_face": "(100)", "contact_strains_percent": [6.2, 4.1], "area_angstrom2": 49.4, "formula": "C162Ge20Pd21", "electron_barrier_eV": 4.23, "hole_barrier_eV": 1.07, "interface_energy_J_per_m2": 3.77, "rough_electron_barriers_at_the_semiconductors_upper_and_lower_faces_from_the_field_in_its_middle_eV": [4.1, 4.37], "k_mesh": [4, 4, 1], "largest_force_eV_per_angstrom": 0.306, "relaxation_settled": true, "thickest_mixed_layer_angstrom": 0.0, "contact_atoms": 41, "contact_atoms_over_3.6_angstrom_from_the_semiconductors": 25, "structure_from_the_learned_potential": {"lattice_angstrom": [[7.553, 0.0, 0.0], [-3.777, 6.541, 0.0], [-0.971, -1.765, 32.822]], "species": ["Ge", "Ge", "Pd", "Pd", "Pd", "Pd", "Pd", "Ge", "Ge", "Ge", "Ge", "C", "C", "C", "C", "C", "C", "C", "C", "C", "C", "C", "C", "C", "C", "C", "C", "C", "C", "C", "C", "C", "C", "C", "C", "C", "C", "C", "C", "C", "C", "C", "C", "C", "C", "C", "C", "C", "C", "C", "C", "C", "C", "C", "C", "C", "C", "C", "C", "C", "C", "C", "C", "C", "C", "C", "C", "C", "C", "C", "C", "C", "C", "C", "C", "C", "C", "C", "C", "C", "C", "C", "C", "C", "C", "C", "C", "C", "C", "C", "C", "C", "C", "C", "C", "C", "C", "C", "C", "C", "C", "C", "C", "C", "C", "C", "C", "C", "C", "C", "C", "C", "C", "C", "C", "C", "C", "C", "C", "C", "C", "C", "C", "C", "C", "C", "C", "C", "C", "C", "C", "C", "C", "C", "C", "C", "C", "C", "C", "C", "C", "C", "C", "C", "C", "C", "C", "C", "C", "C", "C", "C", "C", "C", "C", "C", "C", "C", "C", "C", "C", "C", "C", "C", "C", "C", "C", "C", "C", "C", "C", "C", "C", "Ge", "Ge", "Ge", "Ge", "Pd", "Pd", "Pd", "Pd", "Pd", "Pd", "Pd", "Pd", "Ge", "Ge", "Ge", "Ge", "Pd", "Pd", "Pd", "Pd", "Ge", "Ge", "Ge", "Ge", "Pd", "Pd", "Pd", "Pd", "Ge", "Ge"], "cartesian_positions_angstrom": [[2.534, 6.501, -13.119], [-1.247, 6.413, -13.02], [-1.238, 2.664, -12.217], [2.525, 2.483, -11.93], [4.476, 5.071, -11.939], [0.585, 5.076, -11.959], [6.296, 0.33, -10.698], [1.11, 0.823, -10.611], [3.931, 0.818, -10.614], [2.513, 4.296, -10.16], [-1.265, 3.664, -10.032], [3.777, 0.741, -8.536], [1.257, 0.745, -8.531], [6.294, 0.705, -8.504], [-1.263, 5.043, -8.453], [1.295, 5.062, -8.425], [2.516, 2.949, -8.433], [3.744, 5.062, -8.438], [5.071, 2.939, -8.415], [-0.038, 2.935, -8.416], [0.008, 5.804, -8.078], [-2.528, 5.804, -8.071], [2.523, 1.469, -8.054], [5.05, 1.461, -8.026], [-0.017, 1.461, -8.018], [2.523, 5.81, -7.958], [3.784, 3.635, -7.947], [1.25, 3.636, -7.948], [-1.257, 3.639, -7.824], [2.523, 1.45, -6.444], [-2.528, 5.818, -6.436], [0.002, 1.451, -6.422], [0.002, 5.819, -6.438], [5.035, 1.446, -6.428], [2.525, 5.815, -6.4], [3.785, 3.639, -6.391], [1.256, 3.632, -6.387], [-1.254, 3.638, -6.337], [-1.262, 6.545, -5.933], [3.782, 2.177, -5.918], [0.006, 0.005, -5.916], [1.26, 2.175, -5.913], [5.036, -0.003, -5.912], [-1.255, 2.173, -5.894], [2.523, 4.36, -5.888], [0.01, 4.366, -5.884], [-2.521, 4.372, -5.881], [2.523, -0.005, -4.372], [0.003, 0.004, -4.368], [1.264, 2.181, -4.365], [3.78, 2.174, -4.361], [1.258, 6.542, -4.37], [6.298, 2.174, -4.354], [0.009, 4.364, -4.35], [2.518, 4.357, -4.356], [5.037, 4.367, -4.34], [5.039, 2.903, -3.85], [3.78, 5.09, -3.841], [6.293, 0.728, -3.843], [0.006, 2.904, -3.845], [-1.254, 5.091, -3.849], [1.267, 0.725, -3.846], [2.522, 2.901, -3.845], [1.264, 5.092, -3.844], [3.78, 0.727, -3.854], [5.036, 2.907, -2.313], [3.777, 5.088, -2.313], [6.294, 0.727, -2.313], [0.0, 2.907, -2.313], [-1.259, 5.088, -2.313], [1.259, 0.727, -2.313], [2.518, 2.907, -2.313], [1.259, 5.088, -2.313], [3.777, 0.727, -2.313], [-1.259, 3.634, -1.799], [-2.518, 5.814, -1.799], [0.0, 1.454, -1.799], [1.259, 3.634, -1.799], [0.0, 5.814, -1.799], [2.518, 1.454, -1.799], [3.777, 3.634, -1.799], [2.518, 5.814, -1.799], [5.036, 1.454, -1.799], [-1.259, 3.634, -0.257], [-2.518, 5.814, -0.257], [0.0, 1.454, -0.257], [1.259, 3.634, -0.257], [0.0, 5.814, -0.257], [2.518, 1.454, -0.257], [3.777, 3.634, -0.257], [2.518, 5.814, -0.257], [5.036, 1.454, -0.257], [0.0, 4.361, 0.257], [-1.259, 6.541, 0.257], [1.259, 2.18, 0.257], [2.518, 4.361, 0.257], [1.259, 6.541, 0.257], [3.777, 2.18, 0.257], [5.036, 4.361, 0.257], [0.0, 0.0, 0.257], [-1.259, 2.18, 0.257], [0.0, 4.361, 1.799], [-1.259, 6.541, 1.799], [1.259, 2.18, 1.799], [2.518, 4.361, 1.799], [1.259, 6.541, 1.799], [3.777, 2.18, 1.799], [5.036, 4.361, 1.799], [0.0, 0.0, 1.799], [-1.259, 2.18, 1.799], [1.259, 5.088, 2.313], [3.777, 0.727, 2.313], [2.518, 2.907, 2.313], [3.777, 5.088, 2.313], [6.294, 0.727, 2.313], [5.036, 2.907, 2.313], [-1.259, 5.088, 2.313], [1.259, 0.727, 2.313], [0.0, 2.907, 2.313], [1.257, 5.087, 3.852], [3.776, 0.723, 3.848], [2.517, 2.91, 3.852], [3.774, 5.084, 3.848], [6.292, 0.727, 3.854], [5.035, 2.908, 3.849], [-1.259, 5.089, 3.836], [1.263, 0.728, 3.85], [-0.0, 2.909, 3.852], [2.521, 1.457, 4.359], [3.778, 3.633, 4.365], [-0.002, 1.455, 4.364], [-2.518, 5.809, 4.36], [2.518, 5.814, 4.364], [5.037, 1.452, 4.363], [-1.262, 3.638, 4.365], [-0.004, 5.812, 4.365], [1.259, 3.632, 4.365], [0.002, 1.458, 5.899], [-2.519, 5.811, 5.904], [2.519, 1.459, 5.901], [2.516, 5.814, 5.906], [5.038, 1.453, 5.902], [3.773, 3.635, 5.91], [-1.262, 3.636, 5.911], [-0.004, 5.81, 5.909], [1.259, 3.636, 5.91], [1.258, 2.182, 6.397], [0.001, 0.006, 6.402], [-1.258, 2.181, 6.412], [2.518, 0.005, 6.413], [3.789, 2.173, 6.411], [1.251, 6.54, 6.416], [5.029, 4.36, 6.422], [2.513, 4.366, 6.416], [-0.002, 4.355, 6.424], [-1.249, 2.185, 7.981], [1.266, 2.174, 7.98], [2.519, 4.371, 7.976], [3.793, 2.178, 7.983], [1.241, 6.533, 7.984], [7.552, 0.007, 7.991], [5.023, 4.356, 7.993], [-0.009, 4.352, 8.001], [2.513, 0.008, 8.006], [1.258, 0.729, 8.348], [6.279, 0.728, 8.42], [2.539, 2.91, 8.429], [0.021, 2.89, 8.46], [5.051, 2.906, 8.463], [1.245, 5.075, 8.458], [-1.279, 5.09, 8.454], [3.771, 5.1, 8.466], [3.771, 0.729, 8.483], [6.282, 0.84, 10.407], [2.709, 2.84, 10.434], [-1.49, 5.238, 10.484], [1.169, 4.967, 10.534], [0.32, 2.593, 10.658], [3.64, 5.254, 10.657], [5.164, 2.99, 10.687], [3.716, 0.66, 10.717], [-2.282, 6.662, 12.537], [1.821, 6.406, 12.638], [-0.427, 4.226, 12.676], [3.413, 3.685, 12.822], [3.554, 1.274, 13.487], [-0.272, 1.656, 13.416], [1.592, 4.615, 14.323], [-2.332, 4.738, 14.18], [1.541, 0.644, 15.292], [5.421, 0.656, 15.266], [3.477, 3.143, 15.434], [-0.371, 3.307, 15.334], [-0.311, 5.825, 16.342], [3.472, 5.744, 16.354], [1.538, 2.474, 17.006], [5.371, 2.479, 17.024], [-2.22, 6.503, 18.094], [1.567, 6.583, 17.995], [3.42, 3.914, 18.096], [-0.28, 3.954, 18.066], [3.397, 1.454, 19.173], [-0.274, 1.463, 19.161]]}, "structure_relaxed_in_r2scan": {"lattice_angstrom": [[7.553, 0.0, 0.0], [-3.777, 6.541, 0.0], [-0.875, -1.744, 32.775]], "species": ["Ge", "Ge", "Pd", "Pd", "Pd", "Pd", "Pd", "Ge", "Ge", "Ge", "Ge", "C", "C", "C", "C", "C", "C", "C", "C", "C", "C", "C", "C", "C", "C", "C", "C", "C", "C", "C", "C", "C", "C", "C", "C", "C", "C", "C", "C", "C", "C", "C", "C", "C", "C", "C", "C", "C", "C", "C", "C", "C", "C", "C", "C", "C", "C", "C", "C", "C", "C", "C", "C", "C", "C", "C", "C", "C", "C", "C", "C", "C", "C", "C", "C", "C", "C", "C", "C", "C", "C", "C", "C", "C", "C", "C", "C", "C", "C", "C", "C", "C", "C", "C", "C", "C", "C", "C", "C", "C", "C", "C", "C", "C", "C", "C", "C", "C", "C", "C", "C", "C", "C", "C", "C", "C", "C", "C", "C", "C", "C", "C", "C", "C", "C", "C", "C", "C", "C", "C", "C", "C", "C", "C", "C", "C", "C", "C", "C", "C", "C", "C", "C", "C", "C", "C", "C", "C", "C", "C", "C", "C", "C", "C", "C", "C", "C", "C", "C", "C", "C", "C", "C", "C", "C", "C", "C", "C", "C", "C", "C", "C", "C", "Ge", "Ge", "Ge", "Ge", "Pd", "Pd", "Pd", "Pd", "Pd", "Pd", "Pd", "Pd", "Ge", "Ge", "Ge", "Ge", "Pd", "Pd", "Pd", "Pd", "Ge", "Ge", "Ge", "Ge", "Pd", "Pd", "Pd", "Pd", "Ge", "Ge"], "cartesian_positions_angstrom": [[2.434, 6.446, -13.136], [-1.322, 6.403, -12.938], [-1.393, 2.68, -12.184], [2.466, 2.521, -11.881], [4.402, 5.01, -11.86], [0.501, 5.028, -11.837], [6.283, 0.306, -10.757], [1.058, 0.872, -10.604], [3.962, 0.926, -10.626], [2.51, 4.308, -10.128], [-1.255, 3.704, -10.022], [3.775, 0.749, -8.547], [1.251, 0.75, -8.541], [6.293, 0.706, -8.514], [-1.264, 5.055, -8.46], [1.283, 5.067, -8.436], [2.524, 2.959, -8.445], [3.74, 5.069, -8.444], [5.072, 2.941, -8.424], [-0.041, 2.946, -8.431], [0.004, 5.812, -8.081], [-2.532, 5.813, -8.079], [2.513, 1.473, -8.068], [5.051, 1.458, -8.039], [-0.023, 1.465, -8.045], [2.512, 5.821, -7.965], [3.796, 3.644, -7.946], [1.245, 3.638, -7.952], [-1.261, 3.648, -7.833], [2.516, 1.462, -6.45], [-2.516, 5.816, -6.449], [-0.003, 1.452, -6.442], [0.014, 5.816, -6.445], [5.031, 1.457, -6.433], [2.522, 5.822, -6.409], [3.786, 3.635, -6.395], [1.249, 3.633, -6.397], [-1.257, 3.636, -6.349], [-1.251, 6.544, -5.952], [3.772, 2.181, -5.915], [0.007, 0.001, -5.923], [1.254, 2.177, -5.921], [5.039, 0.005, -5.923], [-1.26, 2.171, -5.905], [2.517, 4.364, -5.898], [0.001, 4.372, -5.887], [-2.516, 4.37, -5.893], [2.518, 0.009, -4.381], [0.003, -0.001, -4.37], [1.256, 2.179, -4.37], [3.774, 2.183, -4.366], [1.257, 6.542, -4.369], [6.29, 2.169, -4.366], [-0.002, 4.37, -4.355], [2.515, 4.363, -4.359], [5.032, 4.371, -4.363], [5.036, 2.91, -3.856], [3.777, 5.088, -3.852], [6.295, 0.723, -3.856], [-0.007, 2.908, -3.859], [-1.263, 5.098, -3.854], [1.257, 0.729, -3.86], [2.513, 2.908, -3.857], [1.255, 5.09, -3.852], [3.778, 0.732, -3.86], [5.036, 2.907, -2.313], [3.777, 5.088, -2.313], [6.294, 0.727, -2.313], [0.0, 2.907, -2.313], [-1.259, 5.088, -2.313], [1.259, 0.727, -2.313], [2.518, 2.907, -2.313], [1.259, 5.088, -2.313], [3.777, 0.727, -2.313], [-1.259, 3.634, -1.799], [-2.518, 5.814, -1.799], [0.0, 1.454, -1.799], [1.259, 3.634, -1.799], [0.0, 5.814, -1.799], [2.518, 1.454, -1.799], [3.777, 3.634, -1.799], [2.518, 5.814, -1.799], [5.036, 1.454, -1.799], [-1.259, 3.634, -0.257], [-2.518, 5.814, -0.257], [0.0, 1.454, -0.257], [1.259, 3.634, -0.257], [0.0, 5.814, -0.257], [2.518, 1.454, -0.257], [3.777, 3.634, -0.257], [2.518, 5.814, -0.257], [5.036, 1.454, -0.257], [0.0, 4.361, 0.257], [-1.259, 6.541, 0.257], [1.259, 2.18, 0.257], [2.518, 4.361, 0.257], [1.259, 6.541, 0.257], [3.777, 2.18, 0.257], [5.036, 4.361, 0.257], [0.0, 0.0, 0.257], [-1.259, 2.18, 0.257], [0.0, 4.361, 1.799], [-1.259, 6.541, 1.799], [1.259, 2.18, 1.799], [2.518, 4.361, 1.799], [1.259, 6.541, 1.799], [3.777, 2.18, 1.799], [5.036, 4.361, 1.799], [0.0, 0.0, 1.799], [-1.259, 2.18, 1.799], [1.259, 5.088, 2.313], [3.777, 0.727, 2.313], [2.518, 2.907, 2.313], [3.777, 5.088, 2.313], [6.294, 0.727, 2.313], [5.036, 2.907, 2.313], [-1.259, 5.088, 2.313], [1.259, 0.727, 2.313], [0.0, 2.907, 2.313], [1.261, 5.09, 3.856], [3.775, 0.726, 3.855], [2.519, 2.908, 3.853], [3.776, 5.088, 3.857], [6.291, 0.727, 3.856], [5.034, 2.906, 3.855], [-1.26, 5.086, 3.857], [1.261, 0.727, 3.859], [0.003, 2.909, 3.855], [2.523, 1.456, 4.367], [3.776, 3.634, 4.371], [-0.002, 1.456, 4.36], [-2.517, 5.811, 4.368], [2.517, 5.816, 4.37], [5.033, 1.452, 4.369], [-1.259, 3.634, 4.371], [-0.002, 5.812, 4.368], [1.261, 3.639, 4.37], [-0.001, 1.462, 5.904], [-2.519, 5.816, 5.916], [2.522, 1.455, 5.91], [2.516, 5.817, 5.916], [5.039, 1.447, 5.914], [3.782, 3.636, 5.915], [-1.256, 3.632, 5.918], [-0.008, 5.811, 5.923], [1.262, 3.64, 5.915], [1.266, 2.185, 6.4], [0.001, 0.009, 6.403], [-1.26, 2.186, 6.428], [2.511, 0.007, 6.412], [3.788, 2.177, 6.424], [1.249, 6.533, 6.428], [5.037, 4.36, 6.43], [2.524, 4.366, 6.427], [-0.002, 4.354, 6.438], [-1.254, 2.183, 8.001], [1.27, 2.175, 7.983], [2.53, 4.362, 7.992], [3.799, 2.174, 7.996], [1.243, 6.528, 7.995], [7.55, 0.007, 8.0], [5.037, 4.364, 8.012], [0.001, 4.342, 8.022], [2.516, 0.006, 8.024], [1.254, 0.728, 8.323], [6.277, 0.73, 8.422], [2.547, 2.899, 8.429], [0.018, 2.875, 8.49], [5.05, 2.912, 8.483], [1.256, 5.072, 8.476], [-1.264, 5.09, 8.466], [3.78, 5.103, 8.485], [3.772, 0.727, 8.493], [6.304, 0.835, 10.394], [2.767, 2.838, 10.402], [-1.488, 5.194, 10.471], [1.189, 4.955, 10.542], [0.366, 2.571, 10.719], [3.664, 5.263, 10.704], [5.184, 2.962, 10.785], [3.692, 0.633, 10.816], [-2.288, 6.628, 12.591], [1.858, 6.378, 12.669], [-0.468, 4.296, 12.675], [3.278, 3.65, 12.835], [3.564, 1.25, 13.516], [-0.268, 1.694, 13.386], [1.577, 4.648, 14.394], [-2.395, 4.726, 14.198], [1.514, 0.683, 15.33], [5.362, 0.667, 15.28], [3.461, 3.155, 15.459], [-0.399, 3.308, 15.342], [-0.38, 5.822, 16.36], [3.45, 5.765, 16.371], [1.526, 2.495, 17.055], [5.352, 2.473, 17.046], [-2.244, 6.52, 18.103], [1.529, 6.569, 17.985], [3.468, 3.943, 18.126], [-0.307, 3.948, 18.09], [3.386, 1.484, 19.116], [-0.295, 1.456, 19.191]]}}, {"contact_face": "(001)", "contact_strains_percent": [-0.1, -6.3], "area_angstrom2": 38.4, "formula": "C126Ge19Pd18", "electron_barrier_eV": 4.31, "hole_barrier_eV": 0.99, "interface_energy_J_per_m2": 3.86, "rough_electron_barriers_at_the_semiconductors_upper_and_lower_faces_from_the_field_in_its_middle_eV": [4.25, 4.37], "k_mesh": [6, 6, 1], "largest_force_eV_per_angstrom": 0.26, "relaxation_settled": true, "thickest_mixed_layer_angstrom": 0.0, "contact_atoms": 37, "contact_atoms_over_3.6_angstrom_from_the_semiconductors": 25, "structure_from_the_learned_potential": {"lattice_angstrom": [[-1.259, 6.541, 0.0], [-5.035, -4.361, 0.0], [1.473, -1.403, 34.39]], "species": ["Ge", "Ge", "Pd", "Pd", "Pd", "Pd", "Pd", "Ge", "Ge", "Ge", "C", "C", "C", "C", "C", "C", "C", "C", "C", "C", "C", "C", "C", "C", "C", "C", "C", "C", "C", "C", "C", "C", "C", "C", "C", "C", "C", "C", "C", "C", "C", "C", "C", "C", "C", "C", "C", "C", "C", "C", "C", "C", "C", "C", "C", "C", "C", "C", "C", "C", "C", "C", "C", "C", "C", "C", "C", "C", "C", "C", "C", "C", "C", "C", "C", "C", "C", "C", "C", "C", "C", "C", "C", "C", "C", "C", "C", "C", "C", "C", "C", "C", "C", "C", "C", "C", "C", "C", "C", "C", "C", "C", "C", "C", "C", "C", "C", "C", "C", "C", "C", "C", "C", "C", "C", "C", "C", "C", "C", "C", "C", "C", "C", "C", "C", "C", "C", "C", "C", "C", "C", "C", "C", "C", "C", "C", "Ge", "Ge", "Ge", "Ge", "Pd", "Pd", "Pd", "Pd", "Pd", "Ge", "Ge", "Ge", "Ge", "Pd", "Pd", "Pd", "Pd", "Ge", "Ge", "Ge", "Ge", "Pd", "Pd", "Pd", "Pd", "Ge", "Ge"], "cartesian_positions_angstrom": [[-1.208, 5.4, -13.33], [-3.459, 3.192, -13.146], [-0.999, 3.026, -12.808], [-3.906, 0.696, -12.293], [-4.386, -3.521, -11.878], [-2.606, -1.411, -10.803], [-2.579, 2.829, -10.637], [-5.023, -1.338, -10.564], [-1.481, 0.672, -10.537], [-4.954, 1.491, -10.025], [-2.52, -1.448, -8.546], [-5.032, -1.436, -8.497], [-2.517, 2.924, -8.506], [-1.277, 0.73, -8.495], [-1.219, 5.123, -8.441], [-5.034, 2.87, -8.416], [-3.815, 0.765, -8.412], [-1.256, 3.655, -8.023], [-1.257, -0.725, -8.035], [-3.776, 3.64, -8.04], [-5.036, -2.91, -8.035], [-3.774, -0.71, -8.031], [-2.531, 1.477, -8.006], [-5.04, 1.463, -7.826], [-1.262, 3.652, -6.422], [-3.781, -0.717, -6.432], [-1.266, -0.715, -6.428], [-3.776, 3.644, -6.426], [-5.039, -2.891, -6.432], [-2.524, 1.462, -6.428], [-5.043, 1.463, -6.338], [-2.525, 4.378, -5.926], [-1.266, 2.194, -5.928], [-2.525, 0.009, -5.92], [-3.777, -2.169, -5.923], [-0.012, 0.019, -5.897], [-3.774, 2.191, -5.901], [-5.037, 0.003, -5.892], [-1.25, 2.184, -4.375], [-2.52, 4.372, -4.374], [-2.52, 0.001, -4.37], [-0.0, 0.018, -4.361], [-3.767, -2.168, -4.369], [-3.77, 2.187, -4.366], [-5.035, -0.008, -4.361], [-5.029, -1.453, -3.849], [-1.258, 5.097, -3.856], [-3.778, 0.728, -3.853], [-5.026, 2.922, -3.854], [-1.263, 0.731, -3.851], [-2.512, 2.915, -3.857], [-2.513, -1.444, -3.849], [-5.036, -1.454, -2.313], [-1.259, 5.088, -2.313], [-3.777, 0.727, -2.313], [-5.036, 2.907, -2.313], [-1.259, 0.727, -2.313], [-2.518, 2.907, -2.313], [-2.518, -1.454, -2.313], [-3.777, -0.727, -1.799], [-5.036, 1.454, -1.799], [-2.518, 1.454, -1.799], [-3.777, 3.634, -1.799], [-5.036, -2.907, -1.799], [-1.259, 3.634, -1.799], [-1.259, -0.727, -1.799], [-3.777, -0.727, -0.257], [-5.036, 1.454, -0.257], [-2.518, 1.454, -0.257], [-3.777, 3.634, -0.257], [-5.036, -2.907, -0.257], [-1.259, 3.634, -0.257], [-1.259, -0.727, -0.257], [-2.518, 0.0, 0.257], [-3.777, 2.18, 0.257], [-1.259, 2.18, 0.257], [-2.518, 4.361, 0.257], [-3.777, -2.18, 0.257], [-5.036, 0.0, 0.257], [-1.259, 6.541, 0.257], [-2.518, 0.0, 1.799], [-3.777, 2.18, 1.799], [-1.259, 2.18, 1.799], [-2.518, 4.361, 1.799], [-3.777, -2.18, 1.799], [-5.036, 0.0, 1.799], [-1.259, 6.541, 1.799], [-1.259, 0.727, 2.313], [-2.518, 2.907, 2.313], [-5.036, -1.454, 2.313], [-1.259, 5.088, 2.313], [-2.518, -1.454, 2.313], [-3.777, 0.727, 2.313], [-5.036, 2.907, 2.313], [-1.263, 0.729, 3.845], [-2.527, 2.902, 3.856], [-5.04, -1.454, 3.852], [-1.262, 5.088, 3.853], [-2.523, -1.454, 3.851], [-3.78, 0.722, 3.856], [-5.041, 2.908, 3.853], [-1.261, 3.63, 4.357], [-3.789, 3.633, 4.366], [-1.263, -0.716, 4.357], [-5.043, -2.908, 4.366], [-2.521, 1.449, 4.368], [-3.78, -0.731, 4.373], [-5.038, 1.452, 4.369], [-1.259, 3.63, 5.892], [-1.262, -0.726, 5.891], [-3.785, 3.628, 5.9], [-2.522, 1.45, 5.916], [-5.037, -2.914, 5.92], [-5.031, 1.45, 5.921], [-3.783, -0.735, 5.922], [-2.522, 4.358, 6.353], [-3.777, 2.183, 6.425], [-2.52, -0.005, 6.42], [-3.782, -2.19, 6.43], [-6.295, 2.171, 6.424], [-5.039, -0.006, 6.422], [-1.26, 2.178, 6.418], [-2.52, 4.352, 7.846], [-2.518, -0.023, 8.0], [-3.78, 2.188, 8.015], [-5.054, -0.006, 8.016], [-0.008, -0.019, 8.03], [-1.266, 2.182, 8.019], [-3.776, -2.204, 8.035], [-2.494, -1.491, 8.417], [-2.52, 2.945, 8.421], [-1.302, 5.054, 8.432], [-3.775, 0.722, 8.473], [-1.268, 0.712, 8.485], [-5.035, -1.453, 8.504], [-5.043, 2.882, 8.537], [-2.604, 4.334, 10.062], [-3.685, 0.871, 10.49], [-1.262, 0.522, 10.555], [-4.977, -1.509, 10.616], [-5.067, 2.876, 10.798], [-2.413, 2.765, 12.03], [-5.323, 0.353, 12.264], [-3.305, -1.692, 12.873], [-0.77, 0.424, 12.998], [-4.6, 2.442, 13.504], [-2.238, 4.581, 13.74], [-2.031, 1.844, 14.497], [-4.564, -0.371, 14.554], [-4.574, -2.814, 15.395], [-2.167, -0.605, 15.424], [-3.991, 1.6, 16.074], [-1.498, 3.683, 16.124], [-1.425, 6.182, 16.932], [-3.9, 4.018, 16.982], [-5.29, -2.088, 17.871], [-2.881, 0.282, 17.835], [-2.622, 2.718, 18.692], [-5.35, 0.369, 18.583], [-0.956, 0.327, 19.422], [-3.262, -1.634, 19.339], [-4.7, 2.328, 20.033], [-2.236, 4.472, 20.566]]}, "structure_relaxed_in_r2scan": {"lattice_angstrom": [[-1.259, 6.541, 0.0], [-5.035, -4.361, 0.0], [1.423, -1.42, 34.403]], "species": ["Ge", "Ge", "Pd", "Pd", "Pd", "Pd", "Pd", "Ge", "Ge", "Ge", "C", "C", "C", "C", "C", "C", "C", "C", "C", "C", "C", "C", "C", "C", "C", "C", "C", "C", "C", "C", "C", "C", "C", "C", "C", "C", "C", "C", "C", "C", "C", "C", "C", "C", "C", "C", "C", "C", "C", "C", "C", "C", "C", "C", "C", "C", "C", "C", "C", "C", "C", "C", "C", "C", "C", "C", "C", "C", "C", "C", "C", "C", "C", "C", "C", "C", "C", "C", "C", "C", "C", "C", "C", "C", "C", "C", "C", "C", "C", "C", "C", "C", "C", "C", "C", "C", "C", "C", "C", "C", "C", "C", "C", "C", "C", "C", "C", "C", "C", "C", "C", "C", "C", "C", "C", "C", "C", "C", "C", "C", "C", "C", "C", "C", "C", "C", "C", "C", "C", "C", "C", "C", "C", "C", "C", "C", "Ge", "Ge", "Ge", "Ge", "Pd", "Pd", "Pd", "Pd", "Pd", "Ge", "Ge", "Ge", "Ge", "Pd", "Pd", "Pd", "Pd", "Ge", "Ge", "Ge", "Ge", "Pd", "Pd", "Pd", "Pd", "Ge", "Ge"], "cartesian_positions_angstrom": [[-1.158, 5.426, -13.318], [-3.378, 3.217, -13.112], [-0.897, 3.029, -12.816], [-3.918, 0.736, -12.307], [-4.327, -3.507, -11.849], [-2.59, -1.358, -10.864], [-2.572, 2.869, -10.677], [-5.023, -1.366, -10.538], [-1.461, 0.712, -10.511], [-4.904, 1.476, -10.004], [-2.515, -1.451, -8.533], [-5.029, -1.453, -8.489], [-2.512, 2.906, -8.506], [-1.269, 0.724, -8.487], [-1.21, 5.113, -8.432], [-5.031, 2.856, -8.403], [-3.812, 0.754, -8.406], [-1.251, 3.64, -8.027], [-1.252, -0.73, -8.044], [-3.775, 3.63, -8.057], [-5.032, -2.921, -8.026], [-3.774, -0.722, -8.034], [-2.526, 1.464, -8.0], [-5.035, 1.45, -7.815], [-1.259, 3.638, -6.433], [-3.771, -0.727, -6.434], [-1.262, -0.732, -6.438], [-3.779, 3.638, -6.435], [-5.037, -2.906, -6.432], [-2.516, 1.46, -6.428], [-5.04, 1.45, -6.339], [-2.521, 4.36, -5.929], [-1.258, 2.185, -5.924], [-2.515, 0.0, -5.928], [-3.777, -2.178, -5.929], [-0.009, 0.002, -5.898], [-3.772, 2.186, -5.9], [-5.034, -0.011, -5.898], [-1.258, 2.182, -4.371], [-2.519, 4.36, -4.372], [-2.516, 0.002, -4.372], [-0.007, 0.004, -4.361], [-3.776, -2.179, -4.371], [-3.771, 2.185, -4.363], [-5.036, -0.009, -4.362], [-5.036, -1.456, -3.853], [-1.262, 5.086, -3.855], [-3.776, 0.725, -3.856], [-5.034, 2.91, -3.856], [-1.259, 0.729, -3.853], [-2.517, 2.908, -3.855], [-2.517, -1.452, -3.86], [-5.036, -1.454, -2.313], [-1.259, 5.088, -2.313], [-3.777, 0.727, -2.313], [-5.036, 2.907, -2.313], [-1.259, 0.727, -2.313], [-2.518, 2.907, -2.313], [-2.518, -1.454, -2.313], [-3.777, -0.727, -1.799], [-5.036, 1.454, -1.799], [-2.518, 1.454, -1.799], [-3.777, 3.634, -1.799], [-5.036, -2.907, -1.799], [-1.259, 3.634, -1.799], [-1.259, -0.727, -1.799], [-3.777, -0.727, -0.257], [-5.036, 1.454, -0.257], [-2.518, 1.454, -0.257], [-3.777, 3.634, -0.257], [-5.036, -2.907, -0.257], [-1.259, 3.634, -0.257], [-1.259, -0.727, -0.257], [-2.518, 0.0, 0.257], [-3.777, 2.18, 0.257], [-1.259, 2.18, 0.257], [-2.518, 4.361, 0.257], [-3.777, -2.18, 0.257], [-5.036, 0.0, 0.257], [-1.259, 6.541, 0.257], [-2.518, 0.0, 1.799], [-3.777, 2.18, 1.799], [-1.259, 2.18, 1.799], [-2.518, 4.361, 1.799], [-3.777, -2.18, 1.799], [-5.036, 0.0, 1.799], [-1.259, 6.541, 1.799], [-1.259, 0.727, 2.313], [-2.518, 2.907, 2.313], [-5.036, -1.454, 2.313], [-1.259, 5.088, 2.313], [-2.518, -1.454, 2.313], [-3.777, 0.727, 2.313], [-5.036, 2.907, 2.313], [-1.258, 0.734, 3.852], [-2.516, 2.903, 3.856], [-5.028, -1.452, 3.854], [-1.257, 5.088, 3.854], [-2.517, -1.454, 3.855], [-3.776, 0.727, 3.86], [-5.037, 2.906, 3.855], [-1.25, 3.629, 4.361], [-3.781, 3.63, 4.363], [-1.257, -0.715, 4.356], [-5.034, -2.905, 4.37], [-2.517, 1.453, 4.376], [-3.771, -0.726, 4.375], [-5.036, 1.452, 4.372], [-1.248, 3.633, 5.9], [-1.254, -0.718, 5.891], [-3.784, 3.634, 5.901], [-2.516, 1.46, 5.93], [-5.034, -2.911, 5.925], [-5.034, 1.448, 5.926], [-3.767, -0.732, 5.928], [-2.514, 4.367, 6.345], [-3.782, 2.184, 6.43], [-2.51, 0.004, 6.426], [-3.781, -2.188, 6.436], [-6.29, 2.179, 6.432], [-5.026, -0.008, 6.434], [-1.249, 2.182, 6.438], [-2.509, 4.368, 7.83], [-2.512, -0.012, 8.004], [-3.773, 2.195, 8.012], [-5.039, 0.001, 8.033], [0.0, -0.012, 8.031], [-1.258, 2.189, 8.03], [-3.767, -2.193, 8.039], [-2.482, -1.482, 8.406], [-2.518, 2.957, 8.413], [-1.298, 5.06, 8.416], [-3.763, 0.735, 8.489], [-1.26, 0.713, 8.488], [-5.026, -1.446, 8.523], [-5.034, 2.894, 8.515], [-2.686, 4.192, 10.02], [-3.689, 0.855, 10.519], [-1.229, 0.529, 10.533], [-4.981, -1.495, 10.636], [-5.031, 2.919, 10.839], [-2.394, 2.701, 11.97], [-5.436, 0.41, 12.199], [-3.319, -1.532, 12.811], [-0.9, 0.388, 12.972], [-4.688, 2.556, 13.427], [-2.298, 4.532, 13.72], [-2.08, 1.837, 14.525], [-4.604, -0.317, 14.512], [-4.606, -2.793, 15.346], [-2.227, -0.617, 15.413], [-4.033, 1.594, 16.093], [-1.512, 3.7, 16.129], [-1.457, 6.191, 16.901], [-3.938, 4.018, 16.965], [-5.314, -2.054, 17.852], [-2.916, 0.334, 17.871], [-2.629, 2.768, 18.691], [-5.408, 0.408, 18.617], [-0.954, 0.382, 19.43], [-3.291, -1.618, 19.329], [-4.7, 2.348, 19.998], [-2.295, 4.51, 20.581]]}}], "notes_on_the_results": {"notes": ["the search could add or remove atoms at the chemical potentials given, as if from a reservoir, and the interface energy includes what that gained; had the two crystals been their only source, with pure elements left over, the same cells would give 3.89 J/m², or less if those elements reacted in turn"]}, "run_times": ["structure search with the learned potential PET-MAD, 2 runs (163 to 203 atoms): 723 to 986 s each on 16 vCPUs (AMD EPYC).", "r²SCAN relaxation in our DFT code, 2 runs (163 to 203 atoms): 213 to 304 s each on 16 vCPUs (Intel Xeon).", "r²SCAN single point in our DFT code (203 atoms): 613 s on 16 vCPUs (Intel Xeon).", "r²SCAN single point in our DFT code (163 atoms): 459 s on 16 vCPUs (Intel Xeon)."]}